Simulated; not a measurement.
{"formula": "MgTiPtGa", "space_group": "F-43m", "property": "optical response and colour of a metal", "method": {"name": "r²SCAN", "program": "dft", "known_error": "In our tests on 21 metals, its reflectance near 633 nm missed the measured one by 4 percentage points in the median, but by 19 to 28 in copper, TiN and AuAl₂, and in an earlier test by 38 in VN."}, "notes": ["The spectrum is that of independent particles, without local fields or spin–orbit coupling. The free electrons' damping isn't calculated, but taken as 0.1 eV. The transitions between bands are smeared by 0.1 eV, and their lifetimes, which would smooth peaks and dips, are left out.", "A reflectance is a flat surface's at normal incidence, and the colour is that of its mirror reflection in daylight. They and ε are means over polarisations. The film is free-standing and has that mean ε, and the sunlight is AM1.5G. The sphere is far smaller than the wavelength, and a value for a range is a mean over photon energy. The dip is the lowest clear local minimum from 390 to 750 nm, and its place is only rough.", "The lowest plasmon is taken as the first energy at which ε₁ rises through zero with an ε₂ under 2, or under 5 if that zero is sharp. The strongest peak of energy loss can lie far higher. Over 8 eV ε₁ often grazes zero, so the plasmon can be many eV wide, and another zero could have counted. Its energy hasn't been tested against measurement."], "values": {"unscreened_plasma_energy_of_free_electrons_eV": 4.34, "lowest_plasmon_eV": 14.26, "interband_onset_eV": null, "reflectance_percent": {"450 nm": 44, "550 nm": 40, "633 nm": 49, "650 nm": 49}, "permittivity_at_633_nm": {"ε1": 0.56, "ε2": 16}, "dip_in_reflectance": {"wavelength_nm": 520, "reflectance_percent": 39}, "interband_ε2": {"0.5 eV": 20, "0.75 eV": 20, "1 eV": 52, "1.25 eV": 31, "1.5 eV": 21, "2 eV": 15, "3 eV": 15, "5 eV": 12}, "colour_CIELAB": {"L*": 71, "a*": 8, "b*": -2, "C*": 9}, "sunlight_absorbed_by_an_opaque_piece_percent": 46, "daylight_through_a_10_nm_film_percent": 34, "absorption_of_a_small_sphere_in_water_um2_per_um3": {"400 to 700 nm": 14, "700 to 1350 nm": 5.7}, "mean_interband_ε2_from_800_to_2500_nm": 29}, "structure": {"cell": {"a": 6.339}, "sites": [["Mg", "4a", 0, 0, 0], ["Ti", "4b", 0.5, 0.5, 0.5], ["Pt", "4c", 0.25, 0.25, 0.25], ["Ga", "4d", 0.75, 0.75, 0.75]], "relaxed_in": "r²SCAN", "starting_structure": "a calculated one from the Alexandria database"}, "ground_state": {"method": "r²SCAN", "program": "dft", "energy_above_hull_meV_per_atom": 106, "magnetic_order": "none"}, "notes_on_the_results": {"notes": ["The mean ε₁ first rises through zero at 0.70 eV, but with an ε₂ of 24 that is too damped to count as a plasmon. The lowest zero that is sharp, or has little loss, is the plasmon at 14.26 eV.", "Up to 8 eV, the mean ε₂ of the transitions between bands has local peaks of 52 at 1.0 eV, 16 at 3.2 eV, 20 at 4.2 eV and 5.8 at 7.4 eV. It is already over 1 at 0.3 eV, the lowest energy that is looked at, so no onset is given. A clear window, in which it stays under 1 just above the plasmon, is looked for only where the plasmon lies under 5 eV.", "Between 0.5 and 5 eV, a small sphere of it in water absorbs with its most prominent peak at 3.60 eV, where its cross-section for each volume is 25 μm² per μm³ and ε is 2.4 + 13i. By 5 eV that cross-section has risen further, to 45. The sphere's plasmon needs ε₁ near −3.5 and a small ε₂."]}, "run_times": {"this_property": ["r²SCAN single point with independent-particle optics (4 atoms, 1,024 k-points, 57 bands, k·p interpolation between the k-points): 24 s on 4 vCPUs (Intel Xeon)."]}}